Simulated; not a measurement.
{"formula": "KSc3Cr2O8(OH)6", "space_group": "R-3m", "property": "band gap", "method": {"name": "HSE06, without phonons or spin–orbit coupling, but for the values that name the coupling", "program": "dft", "known_error": "We have no test on chromates, and in our tests on 35 oxides of other early transition metals with wide gaps, HSE06 lay 1.0 eV above the measured edge of absorption on average."}, "notes": ["The chromate ion also absorbs light below this gap, by an excitation within the ion, so the gap is no edge of absorption.", "Coordinates of k are in the reciprocal axes of the conventional cell."], "values": {"band_gap_eV": 4.21, "gap_type": "indirect, but nearly direct", "valence_top_at": "zone-boundary point k = (0.5, 0, 0.5)", "conduction_bottom_at": "zone-boundary point k = (0, 0, 1.5)", "least_direct_gap_eV": 4.23, "least_direct_gap_at": "zone-boundary point k = (0.5, 0, 0.5)", "band_gap_with_spin_orbit_eV": 4.2}, "structure": {"cell": {"a": 7.752, "c": 17.511}, "sites": [["K", "3a", 0, 0, 0], ["Sc", "9d", 0.5, 0, 0.5], ["Cr", "6c", 0, 0, 0.3151], ["O", "6c", 0, 0, 0.4075], ["O", "18h", 0.1148, 0.8852, 0.7183], ["O", "18h", 0.127, 0.873, 0.1364], ["H", "18h", 0.1391, 0.8609, 0.5511]], "relaxed_in": "r²SCAN", "starting_structure": "a calculated one from the Open Quantum Materials Database"}, "ground_state": {"method": "r²SCAN", "program": "dft", "energy_above_hull_meV_per_atom": 0, "band_gap_eV": 3.03, "magnetic_order": "none"}, "notes_on_the_results": {"notes": ["The gap with spin–orbit coupling is HSE06's, less the 0.01 eV that the coupling takes from the gap in r²SCAN on this structure."]}, "run_times": {"this_property": ["HSE06 single point with band energies (26 atoms, 3×3×3 k-mesh, bands at 6 k-points): 22 s on 16 vCPUs (AMD EPYC).", "r²SCAN+SOC single point with band energies (26 atoms, 3×3×3 k-mesh, with a search for the band edges over many further k-points): 8 s on 16 vCPUs (AMD EPYC).", "Together these used 8.0 vCPU-minutes.", "Of these, the runs added for a study of the band edges with spin–orbit coupling (methods run: r²SCAN+SOC) used 2.1 vCPU-minutes.", "A calculation may also rest on runs that weren't added for it."]}}